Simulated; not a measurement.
{"formula": "Sr4Pt2Al3", "space_group": "C2/m", "property": "orbital make-up of the electronic states", "method": {"name": "r²SCAN, with Löwdin's projections of the states", "program": "our DFT code", "known_error": "In our tests on 61 crystals, our DFT code and VASP agreed within 0.05 eV on a centre and 1 point on a share nine times in ten, but another choice of orbitals often changes a share by 10 to 60% of itself, and typically moves a centre by 0.1 eV, or by 0.3 for an early metal's d and 0.7 for a metal's p."}, "notes": ["Our DFT code projects the states on free atoms' orbitals, made orthogonal by Löwdin's method, and our own script averages over energy, so counts and shares are approximate.", "A shell's centre is the mean energy of the middle 80% of its filled states, over all its element's atoms, and its marks are the means around their 10% and 90% points. Its count includes its share of the bonds, so a formally empty shell has one too.", "Energies are from the Fermi level, and states are counted down to −12 eV, or −17 for Al 3p. A shell may have gaps between its marks, so its centre is a mean and needn't be a level. Weight in a distant band can pull a mark far out, and the centre too.", "Densities of states are of both spins, and are converged to about 5%, except beside narrow peaks and in dips. Those at the Fermi level are averaged over about 0.1 eV, so beside a steep edge they take in its tail.", "The rest of the states lies in shells that aren't named, such as most elements' outer s, or in no orbital, as between the atoms. Most metals' empty p shells aren't projected on, so their neighbours' counts and shares take in part of that weight.", "The empty d shell of Sr is projected on for the shares, and not for the counts.", "The d shell of Sr is wide enough to take in part of the neighbours' states, so its weight at the Fermi level can be too high.", "These states are calculated without spin–orbit coupling, which would split Pt 5d."], "structure": {"cell": {"a": 16.842, "b": 4.109, "c": 7.629, "beta": 108.25}, "sites": [["Sr", "4i", 0.232, 0, 0.1892], ["Sr", "4i", 0.4203, 0, 0.6149], ["Pt", "4i", 0.4137, 0, 0.0513], ["Al", "2a", 0, 0, 0], ["Al", "4i", 0.0956, 0, 0.7616]], "relaxed_in": "r²SCAN", "starting_structure": "a calculated one from the Alexandria database"}, "values": {"filled_shells": {"Pt 5d": {"electrons_per_atom": 9.2, "centre_eV": -3.64, "lower_mark_eV": -4.9, "upper_mark_eV": -2.4}, "Al 3p": {"electrons_per_atom": 2.6, "centre_eV": -2.43, "lower_mark_eV": -5.8, "upper_mark_eV": -0.4}}, "states_at_the_fermi_level_per_eV_per_atom": 0.41, "mean_states_per_eV_per_atom_in_ranges_from_the_fermi_level": {"−1.5 to 0 eV": 0.51, "−0.3 to 0 eV": 0.46, "0 to 0.3 eV": 0.52, "0 to 1.5 eV": 0.68}, "shares_at_the_fermi_level_percent": {"Sr 4d": 44, "Al 3p": 32, "Pt 5d": 9, "the rest": 14}, "states_at_the_fermi_level_per_eV_per_atom_of_its_element": {"Sr 4d": 0.41, "Pt 5d": 0.17, "Al 3p": 0.4}}, "ground_state": {"method": "r²SCAN", "program": "our DFT code", "energy_above_hull_meV_per_atom": 87, "magnetic_order": "none"}, "notes_on_the_results": {"notes": ["Within 1.5 eV of the Fermi level the density of states, per eV and atom and averaged over about 0.1 eV, is highest (0.86) at +0.60 eV. Within 1.5 eV of the Fermi level it is lowest (0.38) at −1.25 eV."]}, "run_times": {"this_property": ["Our DFT code, r²SCAN single point with density of states, 2 runs (9 atoms, 405 k-points, 2,601-point k-mesh for the density of states): 38 to 41 s each on 16 vCPUs (AMD EPYC).", "Of these, the runs added for the analysis of the shells (methods run: r²SCAN) used 10 vCPU-minutes.", "Of these, the runs added for the analysis of the Fermi level (methods run: r²SCAN) used 11 vCPU-minutes.", "A calculation may also rest on runs that weren't added for it."]}}